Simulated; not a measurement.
{"series": "One layer on α-In₂Se₃-type In₂S₃ (fourfold side down), parallel, on a common lattice", "what_changes": "the upper layer", "about": "These values are gathered from the members' own records, and the series may have further members that aren't given here. A pair of members is compared in the methods that have both. The methods disagree on it if two put it in opposite orders, each by more than any stated margin, and it's otherwise too close to tell if one is within that margin. Signs are counted likewise. A percentage is null where the mean size is within the margin. Agreement between methods doesn't show that they're right.", "quantities": [{"quantity": "the barrier to sliding out of the lower hollow, in meV per cell"}, {"quantity": "the binding energy, in meV/Å²"}, {"quantity": "the spacing in the lower hollow, in Å", "methods_and_checks": ["Plane-wave PAW DFT in VASP, for free-standing layers with static nuclei, each in its method's own structure. Any values in HSE06 or the RPA are instead single points on the r²SCAN+rVV10 structures. Each layer's type of structure is assumed, and it may never have been made in that form. r²SCAN+rVV10's steps are 10% off measured ones in bilayers and 20% in thicker stacks, for BN and dichalcogenides. It puts MoS₂'s above those of WS₂, MoSe₂ and WSe₂, where the one study of all four puts it lowest. Barriers, binding energies and gaps weren't checked against measurements, and the one wall's width that was is 51% too large. "], "members": [{"member": "α-In₂Se₃-type In₂S₃ (fourfold side down)", "note": "In r²SCAN+rVV10, rev-vdW-DF2, rev-vdW-DF2 with spin–orbit coupling, optB86b-vdW and LDA a gap is under 0.15 eV, or closed. So small a gap is rough, since the k-mesh and the smearing can move it by a few hundredths of an eV or more. Its own record lists a doubt.", "r²SCAN+rVV10": 3.03, "LDA": 2.734}, {"member": "α-In₂Se₃-type In₂S₃ (fourfold side up)", "r²SCAN+rVV10": 3.016, "LDA": 2.691}], "agreement": {"margin": 0.005, "all methods": {"on_each_member's_sign": {"agree": 2, "disagree": 0}, "on_each_pair's_order": {"agree": 1, "disagree": 0}}, "LDA against r²SCAN+rVV10": {"on_each_member's_sign": {"agree": 2, "disagree": 0}, "on_each_pair's_order": {"agree": 1, "disagree": 0}, "mean_difference": -0.31, "mean_absolute_difference_as_percent_of_the_mean_size": 10.3, "mean_absolute_difference_in_changes_between_members_as_percent_of_their_mean_size": 207.1}}}, {"quantity": "the gap in the hollow that is lower in r²SCAN+rVV10, in eV", "methods_and_checks": ["Plane-wave PAW DFT in VASP, for free-standing layers with static nuclei, each in its method's own structure. Any values in HSE06 or the RPA are instead single points on the r²SCAN+rVV10 structures. Each layer's type of structure is assumed, and it may never have been made in that form. r²SCAN+rVV10's steps are 10% off measured ones in bilayers and 20% in thicker stacks, for BN and dichalcogenides. It puts MoS₂'s above those of WS₂, MoSe₂ and WSe₂, where the one study of all four puts it lowest. Barriers, binding energies and gaps weren't checked against measurements, and the one wall's width that was is 51% too large. "], "members": [{"member": "α-In₂Se₃-type In₂S₃ (fourfold side down)", "note": "In r²SCAN+rVV10, rev-vdW-DF2, rev-vdW-DF2 with spin–orbit coupling, optB86b-vdW and LDA a gap is under 0.15 eV, or closed. So small a gap is rough, since the k-mesh and the smearing can move it by a few hundredths of an eV or more. Its own record lists a doubt.", "r²SCAN+rVV10": 0.039, "HSE06": 0.409}, {"member": "α-In₂Se₃-type In₂S₃ (fourfold side up)", "r²SCAN+rVV10": 1.461, "LDA": 0.911, "HSE06": 1.95}], "agreement": {"margin": 0.02, "all methods": {"on_each_member's_sign": {"agree": 2, "disagree": 0}, "on_each_pair's_order": {"agree": 1, "disagree": 0}}, "HSE06 against r²SCAN+rVV10": {"on_each_member's_sign": {"agree": 2, "disagree": 0}, "on_each_pair's_order": {"agree": 1, "disagree": 0}, "mean_difference": 0.429, "mean_absolute_difference_as_percent_of_the_mean_size": 57.3, "mean_absolute_difference_in_changes_between_members_as_percent_of_their_mean_size": 8.4}}}]}